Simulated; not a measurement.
{"formula": "LaTa3O9", "space_group": "C2/m", "property": "surface energy and band edges", "of": {"face": "(0 0 1)", "terminations": ["La2O3, with 6 O at 1.84 Å beneath it as cut", "6 O, with 3 Ta at 0.22 Å beneath it as cut"]}, "method": {"name": "r²SCAN on a slab, with HSE06 for the band edges that are marked so", "program": "dft", "known_error": "In our tests on ten faces, ionisation energies were on average 0.4 eV off in HSE06 and 0.8 in r²SCAN, and up to 1.1 and 1.7 too low (MgO), and seven faces' affinities 0.3 and 0.4 eV off on average, and up to 0.9 and 1.2; the surface energy is untested."}, "notes": ["The band edges are the crystal's own, and leave out the face's states in the gap, which either side may hold.", "The cut breaks 17.3 La–O (2.64 to 2.67 Å) and 6.5 Ta–O (2.00 to 2.12 Å) bonds per nm², for the two new faces together.", "The slab's two sides differ, so its energy and stress are their means, and any pair of numbers is in the order of the terminations.", "The slab is bare and stoichiometric. A learned potential (PET-OMat) chose its cut and starting positions, from which r²SCAN relaxed it, with its middle held. A reconstruction may have been missed.", "The values leave out spin–orbit coupling.", "The remaining notes are on the crystal's structure and ground state.", "The gap in r²SCAN is typically 20 to 30% too narrow, by our tests."], "values": {"mean_surface_energy_J_per_m2": 1.26, "ionisation_energy_eV": [4.7, 7.47], "electron_affinity_eV": [1.84, 4.61], "ionisation_energy_hse06_eV": [5.36, 8.21], "electron_affinity_hse06_eV": [1.53, 4.38], "filled_surface_states_above_valence_top_eV": 1.68, "empty_surface_states_below_conduction_bottom_eV": 0.28, "mean_tensile_surface_stress_averaged_over_directions_N_per_m": 3.3, "outer_atoms_move_out_from_slab_middle_A": [{"La": -0.2, "O": -0.01}, {"O": 0.06}]}, "structure": {"cell": {"a": 16.651, "b": 5.541, "c": 9.689, "beta": 125.02}, "sites": [["La", "4i", 0.1681, 0, 0.0008], ["Ta", "4i", 0.0846, 0, 0.2518], ["Ta", "4i", 0.2473, 0, 0.734], ["Ta", "4i", 0.424, 0, 0.26], ["O", "2a", 0, 0, 0], ["O", "2d", 0, 0.5, 0.5], ["O", "4i", 0.1656, 0, 0.4963], ["O", "4i", 0.3248, 0, 0.0004], ["O", "8j", 0.0091, 0.2406, 0.7673], ["O", "8j", 0.165, 0.2412, 0.233], ["O", "8j", 0.1734, 0.2495, 0.7703]], "relaxed_in": "r²SCAN", "starting_structure": "a calculated one from the Materials Project", "slab": {"atoms": 78, "thickness_A": 23.8, "surface_cell": {"a": 5.54, "b": 8.77, "gamma": 108.4}}}, "ground_state": {"method": "r²SCAN", "program": "dft", "energy_above_hull_meV_per_atom": 16, "magnetic_order": "none"}, "notes_on_the_results": {"notes": ["The remaining notes are on the crystal's structure and ground state.", "The crystal lies 16 meV per atom above another structure of this formula, one built by analogy with a form of PrTa₃O₉, in space group P2_1/m.", "Another structure of this formula, a measured one (COD 1540895) in space group Pnma, lies 12 meV per atom below the crystal."]}, "run_times": {"this_property": ["The learned potential PET-OMat, first guess at the structure, which DFT may not use (26 atoms): 17 s on 4 vCPUs (AMD EPYC).", "The learned potential PET-OMat, screening and relaxations of candidate slabs, 4 runs (at most 128 atoms): from 3.2 min (1 face) to 17 min (16 faces) on 16 vCPUs (AMD EPYC), summing to 36 min.", "r²SCAN relaxation in a fixed cell, 7 runs (cell with vacuum): from 32 s (52 atoms, 9 k-points, 8 steps) to 2.9 min (156 atoms, 4 k-points, 9 steps) on 16 vCPUs (AMD EPYC), summing to 11 min.", "r²SCAN single point, 14 runs: from 11 s (26 atoms, 4×4×4 k-mesh) to 3.1 min (156 atoms, 6 k-points, cell with vacuum) on 16 vCPUs (AMD EPYC), summing to 11 min.", "r²SCAN single point (26 atoms, 45 k-points): 28 s on 4 vCPUs (AMD EPYC).", "r²SCAN single point with band energies, 3 runs (cell with vacuum): from 2.4 min (78 atoms, 36 k-points, bands at 26 k-points) to 5.0 min (156 atoms, 6 k-points, bands at 14 k-points) on 16 vCPUs (AMD EPYC), summing to 9.8 min.", "r²SCAN single point with band energies, 2 runs (26 atoms, bands at 1 k-point): 20 s (30 k-points) and 21 s (36 k-points) on 4 vCPUs (AMD EPYC).", "HSE06 single point with band energies (26 atoms, 36 k-points, bands at 4 k-points): 34 s on 16 vCPUs (AMD EPYC).", "HSE06 single point, 2 runs (cell with vacuum): 87 s (52 atoms, 9 k-points) and 4.3 min (104 atoms, 4 k-points) on 16 vCPUs (AMD EPYC).", "Together these used 20 vCPU-hours.", "These runs were for 4 cuts of its faces together."]}}